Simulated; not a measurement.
{"material": "amorphous SiO₂/largely crystalline HfO₂ with an oxide layer of 75% Al and 25% Ba", "family": "dipole layers between amorphous silica and largely crystalline hafnia", "design": {"dopant": "Ba", "codopant": "Al", "share": 75}, "added_cations_1e14_per_cm2": {"Al": 5.44, "Ba": 1.81}, "method": "Learned potentials made this structure. NEP89 quenched the two films, and PET-MAD relaxed them, and then, with every mass set to 25 u, melted the middle of the stack at 5000 K, held it at 3200 K for 4.5 ps, cooled it to 1400 K in 9 ps and then to 100 K, and relaxed it. r²SCAN at 500 eV (PAW, Γ point, dipole correction) then relaxed it for up to 12 steps, towards 0.12 eV/Å. Atoms tagged 0 stayed where the potentials put them, and those tagged 2 moved as one body. The undoped stacks' and crystalline oxides' values were calculated beforehand in the DFT code, with the same PAW files. A threshold shift is the vacuum step of a blank, which is the same stack with a layer of HfO₂, less this stack's.", "check_against_measurements": "This method missed its check: for six elements, differences between mean shifts were 0.32 V off, where 0.25 was allowed and predicting no change gives 0.44. That supports a large change's direction, and not its size. The other quantities are unchecked. Measured with Al alone, in other stacks: +40 mV for each 10¹⁴/cm² (Suarez-Segovia et al., IEEE Electron Device Letters), and +0.12 V for 0.56 nm of its oxide (Zheng et al., IEEE Transactions on Electron Devices, 2022). No measured shift was compared for Ba.", "limits": "There is no silicon channel, gate metal or fixed charge, and the layer was put at the interface by hand. The potentials have no explicit long-range electrostatics. PET-MAD's energies favour large dipoles more than r²SCAN's do, so it probably exaggerates differences between layers. The slab's free faces can set its gap. The melt's height is fixed by an assumed volume for each oxide, which the added thickness mostly repeats.", "note": "This is one small glass. Its step scatters from glass to glass by 0.6 to 1.2 V, depending on the layer, so only the mean of many is a prediction. A state's shares are as the DFT code divides it among the atoms, and another division would give other shares.", "zero_of_the_shifts": "The blank only adds HfO₂ to HfO₂, which should shift nothing, yet its vacuum step lies 0.26 ± 0.05 V from that of the stack with no layer, for an unknown cause. So the zero of these shifts is unsure by about that much, and those from the blank were mostly more negative than the measured ones.", "threshold_shift_of_all_cells_V": {"mean": -0.43, "standard_error": 0.08, "cells": 127, "mean_from_the_stack_with_no_layer": -0.165}, "r2SCAN": {"vacuum_step_hafnia_less_silica_eV": -1.498, "slab_gap_eV": 4.275, "highest_filled_state_shares": {"Si": 0.03, "O": 0.95, "Hf": 0.0, "Al": 0.02, "Ba": 0.0}, "lowest_empty_state_shares": {"Si": 0.0, "O": 0.4, "Hf": 0.6, "Al": 0.0, "Ba": 0.0}, "threshold_shift_V": -0.046, "largest_force_left_eV_per_angstrom": 0.095, "dopants": {"Al": {"effective_coordination_number": 4.17, "oxygen_bond_angstrom": 1.793, "share_of_its_oxygens_on_Si": 0.23, "share_of_its_oxygens_on_Hf": 0.73}, "Ba": {"effective_coordination_number": 5.66, "oxygen_bond_angstrom": 2.753, "share_of_its_oxygens_on_Si": 0.42, "share_of_its_oxygens_on_Hf": 0.5}}, "Si_O_Si_bridges": 45, "oxygens_on_one_Si": 6, "O_O_bonds": 0}, "structure_from_the_learned_potentials": {"cell_angstrom": [10.5, 10.5, 29.0], "elements": "Si O Si Si Si O O O O Si O O Si O O O O O Si O O Si O O Si Si O Si O Si O O O O Si O O Si O Si O O O Si Si O Si Si Si O Si O O O Si O O O O O O O O Si O O O O O Si O O Hf O Hf O O O O O O Hf O O O Hf Hf O Hf O O Hf Hf Hf O O Hf O Hf O O Hf Hf Hf O Hf O O O Hf O O Hf Hf Hf O O O O O O Hf O O Hf O O O O O O O O O O Hf O O Hf Hf O O O O Al Ba Ba O O O O O O Al Al O O O Al O Al Al O", "tags": "0000100111000100000111001101100111011011100001101100001110011011110010002212121222122121222221112111211221222211221221211221112222211111121111111111111111111111111", "positions_angstrom": [[8.664, 9.329, 6.388], [10.185, 8.838, 6.327], [7.684, 6.596, 6.241], [7.259, 2.282, 8.667], [8.986, 8.624, 11.332], [2.057, 10.131, 6.309], [5.978, 1.662, 7.873], [2.44, 5.802, 11.643], [3.16, 8.815, 12.676], [2.816, 2.401, 9.176], [9.453, 3.037, 5.394], [3.985, 9.291, 7.784], [4.941, 5.082, 6.414], [10.206, 0.237, 9.493], [10.035, 4.465, 7.643], [1.264, 8.725, 8.373], [8.048, 9.364, 7.908], [1.68, 3.224, 8.44], [7.469, 8.053, 8.708], [3.837, 0.694, 12.074], [3.723, 7.304, 9.899], [2.333, 0.829, 11.541], [6.226, 5.941, 5.898], [8.746, 0.332, 5.778], [5.245, 4.301, 9.287], [3.957, 6.283, 11.194], [8.416, 2.32, 7.552], [9.159, 0.913, 10.555], [4.247, 3.061, 9.251], [5.539, 1.998, 6.328], [4.389, 0.881, 6.057], [10.255, 5.91, 12.414], [10.443, 8.398, 10.649], [7.782, 1.365, 9.873], [3.386, 0.126, 7.098], [2.239, 2.16, 10.646], [0.507, 4.923, 10.098], [2.026, 5.938, 6.262], [8.791, 10.228, 11.631], [4.409, 9.651, 12.0], [6.772, 3.726, 9.235], [6.88, 1.986, 5.405], [7.811, 8.13, 5.64], [4.512, 8.522, 9.086], [0.859, 4.606, 8.557], [9.746, 2.148, 11.407], [0.209, 2.354, 12.723], [1.22, 8.806, 6.751], [0.965, 5.137, 11.642], [4.883, 5.072, 10.616], [9.922, 4.499, 6.014], [8.8, 5.603, 5.619], [1.813, 5.718, 7.863], [5.887, 7.891, 8.567], [9.106, 6.502, 13.428], [1.046, 3.753, 12.529], [7.662, 5.807, 13.432], [4.932, 5.23, 8.018], [3.539, 5.602, 5.796], [1.964, 10.069, 10.574], [1.237, 1.061, 12.712], [0.9, 5.006, 5.498], [4.792, 9.473, 10.406], [0.745, 9.47, 9.721], [7.902, 8.076, 10.265], [8.87, 8.035, 12.832], [4.967, 3.49, 6.104], [1.839, 7.519, 6.009], [0.696, 10.47, 17.978], [8.409, 1.913, 5.981], [7.998, 6.759, 7.856], [3.024, 1.074, 8.342], [6.226, 5.267, 22.08], [7.338, 3.517, 21.789], [4.577, 0.045, 19.543], [10.059, 0.014, 21.592], [0.731, 1.772, 19.926], [7.668, 1.768, 23.603], [7.984, 3.307, 18.311], [4.86, 1.764, 23.555], [10.058, 3.51, 21.588], [3.562, 0.014, 23.178], [3.386, 8.772, 19.825], [2.09, 0.013, 21.786], [7.34, 0.019, 21.79], [4.608, 0.594, 16.297], [0.974, 1.764, 22.069], [6.145, 5.198, 19.917], [0.976, 8.764, 22.071], [2.418, 8.765, 23.601], [2.417, 1.767, 23.595], [8.814, 3.514, 23.176], [0.976, 5.263, 22.07], [9.882, 3.38, 19.406], [5.963, 1.842, 19.963], [3.46, 7.463, 17.668], [6.227, 8.768, 22.078], [0.728, 8.723, 19.925], [10.028, 6.981, 19.368], [3.157, 4.678, 16.322], [4.81, 0.017, 21.596], [4.62, 7.143, 19.405], [2.016, 8.801, 18.298], [8.813, 0.016, 23.178], [7.67, 5.265, 23.606], [9.751, 10.446, 19.454], [10.112, 1.765, 23.548], [4.86, 5.266, 23.554], [2.088, 7.014, 21.788], [6.224, 1.767, 22.079], [5.811, 0.388, 17.978], [9.792, 6.553, 14.908], [3.562, 7.013, 23.18], [3.56, 3.514, 23.179], [1.874, 1.662, 18.091], [10.057, 7.013, 21.588], [4.86, 8.764, 23.551], [5.936, 8.899, 19.782], [2.417, 5.264, 23.6], [3.8, 9.593, 15.122], [5.433, 2.114, 15.471], [8.816, 7.014, 23.179], [7.67, 8.77, 23.605], [3.25, 10.396, 17.881], [4.469, 3.674, 19.55], [6.105, 6.993, 17.843], [4.809, 7.015, 21.595], [10.112, 5.262, 23.545], [4.809, 3.514, 21.596], [2.089, 3.516, 21.783], [10.112, 8.76, 23.547], [6.333, 9.801, 15.807], [0.535, 7.478, 17.569], [8.712, 8.628, 19.216], [0.485, 3.094, 17.751], [7.277, 9.069, 17.661], [0.393, 5.198, 19.937], [7.338, 7.018, 21.795], [6.971, 5.118, 18.142], [3.996, 6.416, 15.973], [3.393, 1.962, 19.429], [5.279, 4.896, 15.029], [3.144, 2.118, 16.561], [4.864, 6.596, 12.488], [10.28, 7.924, 15.954], [8.7, 0.12, 14.54], [0.798, 4.372, 15.449], [5.733, 9.544, 12.933], [5.581, 7.329, 14.912], [0.821, 9.02, 15.033], [8.74, 1.667, 19.97], [8.272, 0.335, 17.98], [8.797, 5.792, 18.394], [2.418, 8.68, 14.297], [5.419, 8.99, 14.539], [9.973, 2.358, 14.127], [8.704, 8.619, 16.382], [3.58, 5.396, 19.567], [7.35, 1.68, 18.805], [2.589, 7.004, 14.838], [5.944, 6.001, 13.767], [4.53, 3.53, 16.042], [5.349, 3.851, 17.706]]}, "structure_after_r2SCAN": {"cell_angstrom": [10.5, 10.5, 29.0], "elements": "Si O Si Si Si O O O O Si O O Si O O O O O Si O O Si O O Si Si O Si O Si O O O O Si O O Si O Si O O O Si Si O Si Si Si O Si O O O Si O O O O O O O O Si O O O O O Si O O Hf O Hf O O O O O O Hf O O O Hf Hf O Hf O O Hf Hf Hf O O Hf O Hf O O Hf Hf Hf O Hf O O O Hf O O Hf Hf Hf O O O O O O Hf O O Hf O O O O O O O O O O Hf O O Hf Hf O O O O Al Ba Ba O O O O O O Al Al O O O Al O Al Al O", "tags": "0000100111000100000111001101100111011011100001101100001110011011110010002212121222122121222221112111211221222211221221211221112222211111121111111111111111111111111", "positions_angstrom": [[8.664, 9.329, 6.388], [10.185, 8.838, 6.327], [7.684, 6.596, 6.241], [7.259, 2.282, 8.667], [9.001, 8.651, 11.313], [2.057, 10.131, 6.309], [5.978, 1.662, 7.873], [2.492, 5.868, 11.64], [3.26, 8.812, 12.541], [2.83, 2.407, 9.16], [9.453, 3.037, 5.394], [3.985, 9.291, 7.784], [4.941, 5.082, 6.414], [10.231, 0.253, 9.472], [10.035, 4.465, 7.643], [1.264, 8.725, 8.373], [8.048, 9.364, 7.908], [1.68, 3.224, 8.44], [7.469, 8.053, 8.708], [3.9, 0.711, 12.05], [3.704, 7.323, 9.856], [2.388, 0.832, 11.524], [6.226, 5.941, 5.898], [8.746, 0.332, 5.778], [5.25, 4.3, 9.28], [3.993, 6.334, 11.147], [8.416, 2.32, 7.552], [9.195, 0.936, 10.538], [4.261, 3.057, 9.231], [5.539, 1.998, 6.328], [4.389, 0.881, 6.057], [10.346, 5.931, 12.413], [10.458, 8.414, 10.64], [7.805, 1.387, 9.88], [3.386, 0.126, 7.098], [2.282, 2.161, 10.635], [0.523, 4.973, 10.082], [2.026, 5.938, 6.262], [8.826, 10.253, 11.612], [4.505, 9.682, 11.932], [6.777, 3.729, 9.231], [6.88, 1.986, 5.405], [7.811, 8.13, 5.64], [4.512, 8.522, 9.086], [0.859, 4.606, 8.557], [9.81, 2.166, 11.38], [0.303, 2.408, 12.666], [1.22, 8.806, 6.751], [1.032, 5.183, 11.599], [4.866, 5.069, 10.605], [9.922, 4.499, 6.014], [8.8, 5.603, 5.619], [1.813, 5.718, 7.863], [5.887, 7.891, 8.567], [9.181, 6.532, 13.394], [1.17, 3.778, 12.424], [7.77, 5.774, 13.379], [4.932, 5.23, 8.018], [3.539, 5.602, 5.796], [1.988, 10.08, 10.563], [1.303, 1.094, 12.702], [0.9, 5.006, 5.498], [4.839, 9.515, 10.341], [0.764, 9.485, 9.716], [7.91, 8.086, 10.262], [8.901, 8.048, 12.804], [4.967, 3.49, 6.104], [1.839, 7.519, 6.009], [1.027, 10.738, 17.662], [8.409, 1.913, 5.981], [7.998, 6.759, 7.856], [3.024, 1.074, 8.342], [6.611, 5.573, 21.76], [7.723, 3.823, 21.469], [4.902, 0.377, 19.242], [10.444, 0.321, 21.272], [1.102, 2.069, 19.608], [8.054, 2.074, 23.283], [8.307, 3.542, 17.91], [5.245, 2.071, 23.235], [10.443, 3.816, 21.267], [3.947, 0.32, 22.858], [3.752, 9.068, 19.518], [2.475, 0.32, 21.466], [7.725, 0.325, 21.47], [4.898, 0.73, 16.006], [1.36, 2.07, 21.748], [6.52, 5.415, 19.609], [1.361, 9.07, 21.751], [2.803, 9.071, 23.281], [2.802, 2.073, 23.274], [9.199, 3.82, 22.856], [1.361, 5.569, 21.749], [10.194, 3.74, 19.073], [6.332, 2.134, 19.647], [3.804, 7.7, 17.399], [6.612, 9.075, 21.758], [1.111, 9.012, 19.62], [10.402, 7.24, 19.122], [3.374, 4.794, 16.368], [5.195, 0.323, 21.275], [4.976, 7.44, 19.119], [2.36, 9.062, 17.997], [9.198, 0.323, 22.858], [8.056, 5.572, 23.285], [10.1, 10.749, 19.147], [10.497, 2.071, 23.228], [5.246, 5.572, 23.234], [2.473, 7.32, 21.467], [6.609, 2.074, 21.758], [6.122, 0.682, 17.679], [9.898, 6.628, 14.856], [3.948, 7.32, 22.859], [3.945, 3.82, 22.858], [2.174, 1.942, 17.783], [10.442, 7.319, 21.268], [5.245, 9.07, 23.231], [6.308, 9.216, 19.474], [2.802, 5.57, 23.28], [3.995, 9.601, 14.968], [5.757, 2.26, 15.252], [9.201, 7.321, 22.859], [8.055, 9.077, 23.285], [3.565, 10.674, 17.602], [4.821, 3.985, 19.235], [6.534, 7.278, 17.655], [5.194, 7.321, 21.274], [10.497, 5.569, 23.224], [5.194, 3.821, 21.276], [2.474, 3.822, 21.463], [10.497, 9.066, 23.227], [6.541, 9.856, 15.626], [0.856, 7.7, 17.324], [9.077, 8.887, 18.993], [0.769, 3.354, 17.437], [7.556, 9.269, 17.521], [0.866, 5.502, 19.647], [7.723, 7.324, 21.475], [7.331, 5.356, 17.843], [4.116, 6.478, 15.778], [3.756, 2.271, 19.068], [5.171, 4.919, 14.627], [3.404, 2.277, 16.157], [4.992, 6.736, 12.337], [10.488, 8.061, 15.763], [8.858, 0.31, 14.494], [1.088, 4.555, 15.167], [5.853, 9.57, 12.817], [5.783, 7.314, 14.79], [0.986, 9.141, 14.808], [9.107, 1.992, 19.626], [8.591, 0.568, 17.702], [9.186, 5.857, 18.359], [2.57, 8.735, 14.155], [5.62, 8.978, 14.419], [10.096, 2.514, 14.076], [8.955, 8.765, 16.23], [3.956, 5.707, 19.32], [7.699, 1.948, 18.47], [2.651, 7.039, 14.704], [6.038, 6.027, 13.565], [4.724, 3.631, 15.801], [5.694, 4.148, 17.375]]}, "run_times": ["melt and quench of 2 cells with the learned potential PET-MAD, 64 runs (163 atoms): 2,420 to 5,878 s each on 4 vCPUs (AMD EPYC, Intel Xeon).", "r²SCAN relaxation, 127 runs (163 atoms): 106 to 1,000 s each on 16 vCPUs (AMD EPYC, Intel Xeon).", "HSE06 single point, 4 runs (163 atoms): 404 to 1,352 s each on 16 vCPUs (AMD EPYC, Intel Xeon)."]}